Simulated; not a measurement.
{"formula": "Fr2KInBi2", "space_group": "Ibam", "property": "electric field gradients and quadrupole couplings", "method": {"name": "r²SCAN+rVV10", "program": "dft", "known_error": "In our tests on 74 crystals, 83 quadrupole couplings of various elements lay typically 10% from the measured ones, and within 25% four times in five, though small ones can be far off."}, "notes": ["The gradients are for atoms at rest. Vzz is the tensor's principal value of largest size. A coupling is the size of eQVzz/h, for the isotope's tabulated quadrupole moment Q (Stone, IAEA, INDC(NDS)-0833, 2021, and for Bi arXiv:2503.19488). The gradients are calculated with harder PAW data than usual, which can change the gradients at elements other than Bi by about a tenth.", "Spin–orbit coupling is left out, which can move the gradients at and beside In and Bi. In our tests it moved some heavy elements' by next to nothing, and Bi's in Bi₂Se₃ by over half.", "The remaining notes are on the crystal's structure and ground state.", "Nearly all the compounds of Fr from which the hull is built are copies of like elements' compounds, so a missing competing phase is likelier than usual.", "Without spin–orbit coupling, the gap in r²SCAN+rVV10 of a compound of Pb, Bi or Po can be far wider than the real one, as it is in PbTe and Bi₂Te₃.", "With spin–orbit coupling a gap in r²SCAN+rVV10 is usually too narrow, so it needn't be nearer the real one than the gap without."], "values": {"sites": {"Fr": {"Vzz_1e21_V_per_m2": -15.0, "asymmetry": 0.27}, "K": {"Vzz_1e21_V_per_m2": 2.02, "asymmetry": 0.69, "isotope": "39K", "quadrupole_coupling_size_MHz": 2.95, "highest_NQR_line_MHz": 1.59}, "In": {"Vzz_1e21_V_per_m2": 1.12, "asymmetry": 0.56, "isotope": "115In", "quadrupole_coupling_size_MHz": 20.8, "highest_NQR_line_MHz": 3.38}, "Bi": {"Vzz_1e21_V_per_m2": -59.5, "asymmetry": 0.1, "Vzz_axis": "at 87° to its shortest bond (to In)", "isotope": "209Bi", "quadrupole_coupling_size_MHz": 607, "highest_NQR_line_MHz": 101}}}, "structure": {"cell": {"a": 8.057, "b": 17.358, "c": 7.738}, "sites": [["Fr", "8j", 0.2582, 0.3292, 0], ["K", "4a", 0, 0, 0.25], ["In", "4b", 0.5, 0, 0.25], ["Bi", "8j", 0.198, 0.596, 0]], "relaxed_in": "r²SCAN+rVV10", "starting_structure": "a guess, made by putting other elements into another crystal's structure, with its cell estimated from like compounds, by learned potentials and a fit to DFT's volumes"}, "ground_state": {"method": "r²SCAN+rVV10", "program": "dft", "energy_above_hull_meV_per_atom": 0, "magnetic_order": "none"}, "notes_on_the_results": {"notes": ["Among the atoms of Bi, Vzz lies along 2 different directions.", "By Löwdin's projections, Bi's p orbital along the axis of Vzz holds 1.64 electrons, and the two across it 1.25 each on average. These counts move charge from anions to cations, so they compare only between sites with like neighbours, and to about 0.03 electron. In our tests such counts followed large changes of a gradient, but not always those of about 10%."]}, "run_times": {"this_property": ["r²SCAN+rVV10 single point with electric field gradients (12 atoms, 75 k-points, 800 eV cutoff): 2.4 min on 4 vCPUs (Intel Xeon).", "r²SCAN+rVV10 single point (12 atoms, 75 k-points): 2.1 min on 4 vCPUs (Intel Xeon).", "Together these used 18 vCPU-minutes."]}}